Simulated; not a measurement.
{"formula": "Na3Sc2InO6", "space_group": "C2/m", "property": "band gap", "method": {"name": "HSE06, without phonons or spin–orbit coupling, but for the values that name the coupling", "program": "dft", "known_error": "In our tests on crystals other than halides to which it gave 4 to 6 eV, HSE06 missed 14 measured band gaps by 0.4 eV on average, nearly always too narrow, and 28 edges of absorption by as much, either way."}, "notes": ["Coordinates of k are in the reciprocal axes of the conventional cell."], "structure": {"cell": {"a": 5.511, "b": 9.544, "c": 5.73, "beta": 108.71}, "sites": [["Na", "2a", 0, 0, 0], ["Na", "4g", 0, 0.3337, 0], ["Sc", "4h", 0, 0.1667, 0.5], ["In", "2d", 0, 0.5, 0.5], ["O", "4i", 0.2276, 0, 0.7093], ["O", "8j", 0.2406, 0.329, 0.7084]], "relaxed_in": "r²SCAN", "starting_structure": "a calculated one from the Alexandria database"}, "values": {"band_gap_eV": 5.23, "gap_type": "indirect", "valence_top_at": "zone-boundary point k = (0, 1, 0)", "conduction_bottom_at": "Γ", "least_direct_gap_eV": 5.37, "least_direct_gap_at": "Γ", "band_gap_with_spin_orbit_eV": 5.24}, "ground_state": {"method": "r²SCAN", "program": "dft", "energy_above_hull_meV_per_atom": 20, "band_gap_eV": 4.3, "magnetic_order": "none"}, "notes_on_the_results": {"notes": ["The gap with spin–orbit coupling is HSE06's, plus the 0.01 eV that the coupling adds to the gap in r²SCAN on this structure."]}, "run_times": {"this_property": ["HSE06 single point with band energies (12 atoms, 36 k-points, bands at 3 k-points): 5 s on 16 vCPUs (AMD EPYC).", "r²SCAN+SOC single point with band energies (12 atoms, 4×4×4 k-mesh, with a search for the band edges over many further k-points): 8 s on 16 vCPUs (Intel Xeon).", "Together these used 3.5 vCPU-minutes.", "Of these, the runs added for a study of the band edges with spin–orbit coupling (methods run: r²SCAN+SOC) used 2.1 vCPU-minutes.", "A calculation may also rest on runs that weren't added for it."]}}